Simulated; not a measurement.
{"formula": "MgTi2O4", "space_group": "P1", "property": "magnetic ordering temperature, exchange couplings and magnons", "method": {"name": "r²SCAN linear response, with a classical Monte Carlo", "program": "The DFT code and UppASD 6.0.2", "known_error": "On insulators it came within a fifth of the measured ordering temperature for 10 of 16 in our first test, but within a quarter for only 3 of 11 in a second, where it gave 0.5 to 5 times the measured one."}, "notes": ["These values belong to the calculated collinear order, which may well not be the real one, and another order would have others.", "The spins are turned slightly, with all the electrons free to relax, and the energy is mapped on E = −Σ J e·e over pairs of unit vectors, so a positive J favours parallel spins.", "The response is on a k-mesh of 108 points, with 292 empty bands and a smearing of 0.05 eV.", "The response leaves out the U with which the crystal was relaxed.", "The model leaves out anisotropy, which can hold a collinear order against a small gain.", "The Curie–Weiss temperature is much rougher than an ordering temperature, and can have the wrong sign where couplings compete.", "A coupling's neighbours are the number of such pairs that an atom of its first site has, on average.", "With the same couplings, quantum spins S would have mean-field and Curie–Weiss temperatures (S + 1)/S times as large as these classical ones.", "An element's sites are numbered as they come in the structure.", "The remaining notes are on the crystal's structure and ground state.", "r²SCAN+U can choose the wrong magnetic order, or give one to a crystal that really has none.", "A U can give moments to a compound with one d electron that really has none, as it does the metal SrVO₃, and VO₂, whose ions really pair.", "With a U, an order of the d orbitals can distort a crystal far more than it really does."], "caution": "Some of these results are doubtful; see the notes after them.", "structure": {"cell": {"a": 5.978, "b": 6.022, "c": 6.052, "alpha": 60.43, "beta": 60.41, "gamma": 89.93}, "sites": [["Mg", "1a", 0, 0, 0], ["Mg", "1a", 0.3772, 0.1293, 0.247], ["Ti", "1a", 0.372, 0.6332, 0.7438], ["Ti", "1a", 0.3775, 0.6328, 0.2515], ["Ti", "1a", 0.7534, 0.2597, 0.4931], ["Ti", "1a", 0.8859, 0.6341, 0.7364], ["O", "1a", 0.1169, 0.8628, 0.2843], ["O", "1a", 0.1356, 0.3965, 0.7301], ["O", "1a", 0.1462, 0.8704, 0.7291], ["O", "1a", 0.1522, 0.3976, 0.2297], ["O", "1a", 0.5986, 0.8616, 0.2626], ["O", "1a", 0.6088, 0.3853, 0.7651], ["O", "1a", 0.6186, 0.8668, 0.7636], ["O", "1a", 0.6399, 0.3967, 0.2085]], "relaxed_in": "r²SCAN+U (U = 1.4 eV on Ti)", "starting_structure": "a calculated one from the Materials Project"}, "values": {"neel_temperature_K": null, "mean_field_temperature_K": null, "curie_weiss_temperature_K": 165, "model_keeps_the_order": false, "magnon_bandwidth_meV": null, "mean_spins_with_what_they_induce_μB": {"Ti3": 0.9, "Ti2": 0.91, "Ti1": 0.9, "Ti4": 0.87}, "chief_couplings": [{"pair": "Ti1–Ti4", "distance_Å": 2.93, "neighbours": 1, "spins": "parallel", "J_meV": 20.0}, {"pair": "Ti1–Ti4", "distance_Å": 3.05, "neighbours": 1, "spins": "opposed", "J_meV": 11.6}, {"pair": "Ti2–Ti4", "distance_Å": 2.96, "neighbours": 1, "spins": "parallel", "J_meV": 26.4}, {"pair": "Ti2–Ti4", "distance_Å": 3.09, "neighbours": 1, "spins": "opposed", "J_meV": 7.2}, {"pair": "Ti2–Ti1", "distance_Å": 2.96, "neighbours": 1, "spins": "parallel", "J_meV": 23.4}, {"pair": "Ti2–Ti1", "distance_Å": 3.09, "neighbours": 1, "spins": "parallel", "J_meV": 9.3}, {"pair": "Ti3–Ti4", "distance_Å": 3.51, "neighbours": 1, "spins": "parallel", "J_meV": 11.8}, {"pair": "Ti3–Ti4", "distance_Å": 3.56, "neighbours": 1, "spins": "parallel", "J_meV": 9.5}, {"pair": "Ti4–Ti4", "distance_Å": 5.98, "neighbours": 2, "spins": "opposed", "J_meV": -11.9}]}, "ground_state": {"method": "r²SCAN+U", "program": "dft", "energy_above_hull_meV_per_atom": 32, "magnetic_order": "antiferromagnetic"}, "notes_on_the_results": {"notes": ["In this calculation it is an insulator. That is judged on a k-mesh, between whose points so narrow a gap may close.", "All of one atom's couplings add up to: Ti3 +32.1, Ti2 +74.2, Ti1 +21.2, Ti4 +80.1 meV. In such a sum each counts as positive where it favours this order. The model fades them out between 7 and 14 Å, and each sum is of the faded ones, though the chief couplings are given whole. Couplings that aren't listed change these sums markedly. In the model, parallel spins lie 4.5 meV per spin above this order, with the structure held.", "Cooled in UppASD, the model ends in a spiral or canted state, 0.64 meV per spin below this order. That gain is 2.4% of the cooled state's energy. In that state the Ti1–Ti4 pairs at 3.05 Å that are opposed in this order have a mean cosine of −0.36, and the Ti1–Ti1 pairs at 6.05 Å that are parallel in this order have a mean cosine of −0.14.", "In a classical Monte Carlo (UppASD) the cooled state orders at 88 K, against 231 K in mean field. Since that state isn't the collinear order that was calculated, neither of its temperatures is given as a value. Couplings from small turns may not hold so far from the calculated order, so they suggest only that turning some spins would lower it.", "The remaining notes are on the crystal's structure and ground state.", "The crystal's relaxation began in space group R3m with 14 atoms in the primitive cell, and didn't keep that symmetry.", "The crystal lies 32 meV per atom above another structure of this formula, one from the Materials Project in space group P4_1."]}, "run_times": {"this_property": ["r²SCAN single point (28 atoms, 60 k-points, spin-polarised, light settings): 45 s on 16 vCPUs (AMD EPYC).", "r²SCAN single point with exchange couplings (28 atoms, 108 k-points, spin-polarised): 53 min on 16 vCPUs (AMD EPYC).", "UppASD, classical Heisenberg Monte Carlo temperature scan with the model's ground state (8 spins and 1,234 couplings per cell, supercells of some thousands of spins): 31 s on 16 vCPUs (AMD EPYC).", "Together these used 14 vCPU-hours."]}}